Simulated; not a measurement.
{"material": "amorphous SiO₂/largely crystalline HfO₂ with an oxide layer of 75% Ca and 25% W", "family": "dipole layers between amorphous silica and largely crystalline hafnia", "design": {"dopant": "W", "codopant": "Ca", "share": 75}, "added_cations_1e14_per_cm2": {"Ca": 5.44, "W": 1.81}, "method": "Learned potentials made this structure. NEP89 quenched the two films, and PET-MAD relaxed them, and then, with every mass set to 25 u, melted the middle of the stack at 5000 K, held it at 3200 K for 4.5 ps, cooled it to 1400 K in 9 ps and then to 100 K, and relaxed it. r²SCAN at 500 eV (PAW, Γ point, dipole correction) then relaxed it for up to 12 steps, towards 0.12 eV/Å. Atoms tagged 0 stayed where the potentials put them, and those tagged 2 moved as one body. The undoped stacks' and crystalline oxides' values were calculated beforehand in the DFT code, with the same PAW files. A threshold shift is the vacuum step of a blank, which is the same stack with a layer of HfO₂, less this stack's.", "check_against_measurements": "This method missed its check: for six elements, differences between mean shifts were 0.32 V off, where 0.25 was allowed and predicting no change gives 0.44. That supports a large change's direction, and not its size. The other quantities are unchecked. No measured shift was compared for Ca. No measured shift was compared for W.", "limits": "There is no silicon channel, gate metal or fixed charge, and the layer was put at the interface by hand. The potentials have no explicit long-range electrostatics. PET-MAD's energies favour large dipoles more than r²SCAN's do, so it probably exaggerates differences between layers. The slab's free faces can set its gap. The melt's height is fixed by an assumed volume for each oxide, which the added thickness mostly repeats.", "note": "This is one small glass. Its step scatters from glass to glass by 0.6 to 1.2 V, depending on the layer, so only the mean of many is a prediction. A state's shares are as the DFT code divides it among the atoms, and another division would give other shares.", "zero_of_the_shifts": "The blank only adds HfO₂ to HfO₂, which should shift nothing, yet its vacuum step lies 0.26 ± 0.05 V from that of the stack with no layer, for an unknown cause. So the zero of these shifts is unsure by about that much, and those from the blank were mostly more negative than the measured ones.", "threshold_shift_of_all_cells_V": {"mean": -0.67, "standard_error": 0.084, "cells": 128, "mean_from_the_stack_with_no_layer": -0.406}, "r2SCAN": {"vacuum_step_hafnia_less_silica_eV": -0.979, "slab_gap_eV": 3.681, "highest_filled_state_shares": {"O": 0.94, "Si": 0.05, "Hf": 0.0, "Ca": 0.01, "W": 0.0}, "lowest_empty_state_shares": {"O": 0.41, "Si": 0.01, "Hf": 0.04, "Ca": 0.02, "W": 0.52}, "threshold_shift_V": -0.661, "largest_force_left_eV_per_angstrom": 0.074, "dopants": {"Ca": {"effective_coordination_number": 4.78, "oxygen_bond_angstrom": 2.331, "share_of_its_oxygens_on_Si": 0.46, "share_of_its_oxygens_on_Hf": 0.46}, "W": {"effective_coordination_number": 4.16, "oxygen_bond_angstrom": 1.819, "share_of_its_oxygens_on_Si": 0.11, "share_of_its_oxygens_on_Hf": 0.33}}, "Si_O_Si_bridges": 41, "oxygens_on_one_Si": 14, "O_O_bonds": 0}, "HSE06_on_that_structure": {"vacuum_step_hafnia_less_silica_eV": -1.093, "slab_gap_eV": 4.849}, "structure_from_the_learned_potentials": {"cell_angstrom": [10.5, 10.5, 29.0], "elements": "O O Si O Si O Si O O O O Si O Si O O Si O O O O O O Si O O O O Si O O O Si Si Si O O Si O O Si O Si O O Si Si O O Si O Si Si O Si Si O O O O O O O O O O O Si O O Si Si O O Hf Hf O O O Hf Hf O O O O Hf Hf O Hf O Hf Hf O O O O O O O Hf Hf O O O O O O O O O Hf Hf O O O Hf Hf O O Hf O Hf O O O O Hf O Hf Hf O Hf Hf O O O O O Hf O Hf O O O O O Ca O O O Ca O W O W O Ca O O Ca O O Ca Ca", "tags": "00001100111011010101000000110000100001011011001110101111010001100100101011122122111212212221211121221111211112211212122221222111222112221212122111111111111111111111", "positions_angstrom": [[2.664, 7.051, 7.51], [5.564, 3.476, 7.981], [6.219, 0.589, 7.011], [2.446, 10.055, 8.921], [5.693, 3.586, 11.477], [8.685, 1.071, 10.293], [6.163, 3.412, 6.48], [1.375, 8.033, 5.477], [6.228, 0.129, 10.448], [6.831, 6.59, 10.03], [10.484, 7.521, 12.278], [8.824, 4.387, 7.298], [5.623, 5.293, 11.762], [9.707, 0.344, 11.308], [7.292, 1.156, 8.123], [0.501, 5.349, 10.9], [5.41, 6.345, 5.987], [4.182, 6.886, 9.941], [6.736, 7.254, 5.678], [1.286, 7.827, 9.968], [0.376, 8.959, 7.728], [8.032, 5.595, 7.978], [9.531, 3.603, 8.539], [0.558, 3.048, 8.561], [3.46, 4.846, 8.559], [6.916, 9.828, 6.276], [6.876, 2.82, 10.526], [9.061, 9.684, 12.233], [0.179, 8.973, 6.13], [4.008, 6.889, 5.293], [3.392, 2.081, 8.581], [5.607, 4.732, 5.663], [9.957, 8.708, 13.219], [7.649, 8.38, 6.468], [3.836, 6.4, 8.436], [9.908, 4.815, 6.158], [5.872, 1.86, 6.014], [1.216, 0.092, 14.913], [5.21, 6.528, 7.586], [0.856, 1.706, 14.584], [6.066, 2.921, 17.418], [7.77, 8.082, 8.079], [5.504, 6.774, 10.896], [9.342, 7.099, 9.888], [9.162, 8.438, 5.831], [3.307, 0.58, 7.959], [8.037, 6.836, 9.026], [0.729, 9.63, 13.691], [3.85, 4.423, 15.146], [0.934, 4.253, 6.052], [5.746, 2.956, 12.971], [4.21, 3.451, 8.845], [7.163, 1.286, 9.812], [3.798, 10.326, 11.436], [1.066, 9.213, 9.184], [5.293, 9.879, 11.646], [0.987, 2.714, 5.431], [4.411, 3.335, 10.486], [1.383, 4.032, 7.582], [1.86, 5.415, 5.419], [4.829, 0.07, 7.707], [1.047, 2.806, 10.03], [0.357, 10.213, 10.301], [2.594, 0.757, 6.504], [7.766, 3.491, 6.499], [10.347, 1.525, 12.2], [0.278, 0.039, 5.623], [2.464, 6.873, 5.89], [5.552, 8.194, 11.687], [0.528, 1.597, 7.812], [0.204, 6.872, 10.791], [1.073, 1.298, 6.282], [9.989, 10.41, 20.046], [2.25, 7.058, 19.953], [7.101, 4.775, 19.88], [2.38, 8.732, 23.286], [0.909, 8.736, 21.893], [2.484, 3.45, 19.866], [8.88, 8.744, 21.686], [2.382, 1.731, 23.286], [8.508, 8.439, 19.57], [9.96, 1.646, 18.187], [7.229, 8.574, 17.547], [1.234, 10.484, 23.707], [0.462, 10.202, 16.26], [2.381, 5.229, 23.284], [10.297, 3.482, 22.171], [7.413, 6.68, 19.308], [7.634, 5.234, 23.27], [3.679, 6.981, 23.656], [5.044, 6.983, 22.181], [0.76, 0.04, 18.283], [3.677, 10.482, 23.661], [1.752, 5.387, 18.176], [1.991, 8.718, 18.006], [5.733, 0.237, 16.04], [8.88, 1.733, 21.688], [4.799, 6.906, 20.02], [0.912, 5.231, 21.888], [5.041, 10.483, 22.183], [8.764, 7.602, 16.372], [2.247, 10.468, 19.84], [2.035, 6.823, 15.824], [7.462, 10.203, 19.539], [3.626, 8.737, 21.7], [7.013, 1.736, 18.092], [4.807, 0.047, 19.732], [8.616, 3.515, 19.709], [2.815, 0.131, 15.031], [6.156, 8.734, 21.887], [5.045, 3.482, 22.18], [3.283, 5.29, 19.663], [9.349, 3.145, 15.823], [6.158, 1.731, 21.894], [10.064, 7.13, 20.067], [10.299, 6.983, 22.169], [3.33, 1.727, 19.436], [8.931, 6.986, 23.639], [6.488, 10.481, 23.705], [7.633, 8.734, 23.272], [8.884, 5.235, 21.686], [3.401, 8.737, 19.583], [1.234, 3.483, 23.707], [8.929, 10.486, 23.649], [3.63, 1.73, 21.7], [5.278, 3.788, 20.141], [6.056, 10.256, 18.017], [9.766, 8.681, 18.003], [7.635, 1.732, 23.276], [10.296, 10.486, 22.173], [3.678, 3.478, 23.656], [6.242, 1.295, 14.414], [8.589, 1.46, 19.532], [6.158, 5.234, 21.886], [6.489, 3.486, 23.702], [1.236, 6.98, 23.702], [9.938, 6.227, 17.151], [8.928, 3.484, 23.642], [5.817, 6.821, 17.541], [3.63, 5.229, 21.7], [0.755, 7.146, 18.455], [0.912, 1.734, 21.891], [6.49, 6.985, 23.7], [6.561, 4.407, 17.936], [1.672, 4.003, 16.168], [5.859, 10.431, 13.079], [10.473, 3.861, 17.682], [9.16, 8.18, 14.518], [4.573, 2.365, 17.821], [6.118, 2.948, 15.772], [3.104, 2.216, 15.956], [4.166, 5.432, 17.816], [2.867, 5.359, 16.359], [2.133, 1.447, 17.824], [9.634, 2.42, 14.278], [8.219, 1.277, 14.199], [9.733, 3.61, 11.066], [4.724, 6.813, 15.855], [9.326, 3.823, 13.276], [5.905, 5.09, 14.646], [7.25, 6.367, 16.155], [4.695, 8.638, 17.925], [2.188, 1.21, 11.092], [3.456, 8.683, 15.955]]}, "structure_after_r2SCAN": {"cell_angstrom": [10.5, 10.5, 29.0], "elements": "O O Si O Si O Si O O O O Si O Si O O Si O O O O O O Si O O O O Si O O O Si Si Si O O Si O O Si O Si O O Si Si O O Si O Si Si O Si Si O O O O O O O O O O O Si O O Si Si O O Hf Hf O O O Hf Hf O O O O Hf Hf O Hf O Hf Hf O O O O O O O Hf Hf O O O O O O O O O Hf Hf O O O Hf Hf O O Hf O Hf O O O O Hf O Hf Hf O Hf Hf O O O O O Hf O Hf O O O O O Ca O O O Ca O W O W O Ca O O Ca O O Ca Ca", "tags": "00001100111011010101000000110000100001011011001110101111010001100100101011122122111212212221211121221111211112211212122221222111222112221212122111111111111111111111", "positions_angstrom": [[2.664, 7.051, 7.51], [5.564, 3.476, 7.981], [6.219, 0.589, 7.011], [2.446, 10.055, 8.921], [5.732, 3.614, 11.411], [8.691, 1.103, 10.217], [6.163, 3.412, 6.48], [1.375, 8.033, 5.477], [6.228, 0.16, 10.395], [6.859, 6.602, 10.025], [10.57, 7.526, 12.191], [8.824, 4.387, 7.298], [5.663, 5.306, 11.727], [9.699, 0.367, 11.22], [7.292, 1.156, 8.123], [0.547, 5.333, 10.808], [5.41, 6.345, 5.987], [4.198, 6.885, 9.934], [6.736, 7.254, 5.678], [1.332, 7.821, 9.912], [0.376, 8.959, 7.728], [8.032, 5.595, 7.978], [9.531, 3.603, 8.539], [0.558, 3.048, 8.561], [3.46, 4.846, 8.559], [6.916, 9.828, 6.276], [6.907, 2.865, 10.448], [9.069, 9.671, 12.098], [0.179, 8.973, 6.13], [4.008, 6.889, 5.293], [3.392, 2.081, 8.581], [5.607, 4.732, 5.663], [10.06, 8.771, 13.054], [7.649, 8.38, 6.468], [3.836, 6.4, 8.436], [9.908, 4.815, 6.158], [5.872, 1.86, 6.014], [1.348, 0.216, 14.62], [5.21, 6.528, 7.586], [1.022, 1.842, 14.297], [6.202, 3.026, 17.177], [7.77, 8.082, 8.079], [5.527, 6.794, 10.876], [9.379, 7.092, 9.848], [9.162, 8.438, 5.831], [3.307, 0.58, 7.959], [8.058, 6.838, 9.017], [0.834, 9.751, 13.402], [4.013, 4.526, 14.82], [0.934, 4.253, 6.052], [5.828, 2.953, 12.873], [4.21, 3.451, 8.845], [7.165, 1.315, 9.779], [3.818, 10.332, 11.397], [1.079, 9.216, 9.166], [5.317, 9.9, 11.593], [0.987, 2.714, 5.431], [4.43, 3.352, 10.471], [1.383, 4.032, 7.582], [1.86, 5.415, 5.419], [4.829, 0.07, 7.707], [1.054, 2.789, 10.022], [0.362, 10.226, 10.25], [2.594, 0.757, 6.504], [7.766, 3.491, 6.499], [10.309, 1.556, 12.116], [0.278, 0.039, 5.623], [2.464, 6.873, 5.89], [5.574, 8.219, 11.647], [0.528, 1.597, 7.812], [0.26, 6.857, 10.719], [1.073, 1.298, 6.282], [10.095, 10.479, 19.734], [2.384, 7.16, 19.656], [7.254, 4.899, 19.604], [2.478, 8.84, 22.971], [1.008, 8.843, 21.578], [2.555, 3.561, 19.513], [8.978, 8.851, 21.371], [2.48, 1.838, 22.971], [8.651, 8.574, 19.281], [10.132, 1.765, 17.941], [7.358, 8.681, 17.3], [1.332, 10.592, 23.392], [0.574, 10.354, 15.956], [2.479, 5.336, 22.969], [10.396, 3.59, 21.856], [7.562, 6.79, 19.027], [7.732, 5.342, 22.955], [3.777, 7.089, 23.341], [5.142, 7.091, 21.866], [0.888, 0.141, 17.981], [3.776, 10.589, 23.346], [1.94, 5.546, 17.83], [2.122, 8.821, 17.681], [5.785, 0.333, 15.849], [8.979, 1.841, 21.373], [4.936, 6.996, 19.681], [1.011, 5.339, 21.572], [5.14, 10.59, 21.868], [8.881, 7.649, 16.168], [2.348, 10.573, 19.538], [2.225, 6.932, 15.414], [7.583, 10.322, 19.29], [3.724, 8.844, 21.385], [7.143, 1.836, 17.839], [4.911, 0.154, 19.461], [8.769, 3.623, 19.442], [2.945, 0.244, 14.696], [6.254, 8.842, 21.572], [5.143, 3.59, 21.865], [3.434, 5.378, 19.336], [9.515, 3.164, 15.689], [6.256, 1.839, 21.579], [10.187, 7.241, 19.769], [10.397, 7.091, 21.854], [3.44, 1.842, 19.129], [9.029, 7.094, 23.324], [6.586, 10.588, 23.39], [7.731, 8.842, 22.957], [8.982, 5.343, 21.37], [3.499, 8.847, 19.273], [1.332, 3.591, 23.392], [9.027, 10.593, 23.334], [3.728, 1.837, 21.385], [5.363, 3.919, 19.835], [6.177, 10.346, 17.792], [9.914, 8.782, 17.704], [7.734, 1.84, 22.961], [10.394, 10.593, 21.858], [3.776, 3.586, 23.341], [6.383, 1.355, 14.255], [8.722, 1.579, 19.236], [6.256, 5.342, 21.571], [6.587, 3.594, 23.386], [1.334, 7.088, 23.387], [10.087, 6.289, 16.904], [9.027, 3.592, 23.326], [5.924, 6.938, 17.292], [3.728, 5.337, 21.385], [0.896, 7.255, 18.174], [1.01, 1.842, 21.576], [6.588, 7.092, 23.385], [6.717, 4.496, 17.691], [1.825, 4.123, 15.853], [5.936, 10.445, 12.991], [10.704, 3.968, 17.454], [9.297, 8.286, 14.369], [4.701, 2.492, 17.556], [6.283, 3.039, 15.542], [3.249, 2.331, 15.654], [4.324, 5.504, 17.483], [3.028, 5.478, 16.012], [2.284, 1.53, 17.501], [9.731, 2.46, 14.129], [8.362, 1.258, 14.124], [9.719, 3.642, 10.995], [4.878, 6.921, 15.582], [9.276, 3.858, 13.163], [6.089, 5.171, 14.433], [7.37, 6.438, 15.927], [4.811, 8.749, 17.642], [2.165, 1.183, 11.153], [3.654, 8.811, 15.609]]}, "run_times": ["melt and quench of 2 cells with the learned potential PET-MAD, 64 runs (164 atoms): 2,000 to 4,723 s each on 4 vCPUs (AMD EPYC, Intel Xeon).", "r²SCAN relaxation, 128 runs (164 atoms): 108 to 701 s each on 16 vCPUs (AMD EPYC, Intel Xeon).", "HSE06 single point, 4 runs (164 atoms): 412 to 460 s each on 16 vCPUs (AMD EPYC)."]}